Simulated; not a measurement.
{"formula": "Ca2Ir2Sn", "space_group": "Immm", "property": "Bader charges", "method": {"name": "r²SCAN, with Bader's analysis of the density", "program": "our DFT code", "known_error": "In our tests on over 100 crystals, our DFT code's and VASP's mean charges of an element differed by 0.01 e in the median, and by about 0.3 e at most, in perchlorates, where our DFT code's match a calculation with all the electrons."}, "notes": ["A Bader charge is not an oxidation state: in a salt it's usually smaller, and in an alloy it also counts how the atoms share the space.", "Our own script averages the atoms' charges, and gives any maximum of the density on a bond between two like atoms of a non-metal or metalloid to those atoms.", "Electrons between the atoms, as in an electride, count as an atom's unless the density has a maximum there.", "The values leave out spin–orbit coupling."], "caution": "The crystal's structure or ground state is in some doubt; see the notes after the results.", "values": {"mean_charges_e": {"Ca": 1.38, "Ir": -1.42, "Sn": 0.09}, "mean_basin_volumes_Å3": {"Ca": 13.7, "Ir": 29.2, "Sn": 24.9}}, "structure": {"cell": {"a": 4.206, "b": 5.828, "c": 9.043}, "sites": [["Ca", "4i", 0, 0, 0.295], ["Ir", "4g", 0, 0.2872, 0], ["Sn", "2b", 0, 0.5, 0.5]], "relaxed_in": "r²SCAN", "starting_structure": "a calculated one from the Alexandria database"}, "ground_state": {"method": "r²SCAN", "program": "our DFT code", "energy_above_hull_meV_per_atom": 51, "magnetic_order": "none"}, "notes_on_the_results": {"notes": ["The remaining notes are on the crystal's structure and ground state.", "The crystal lies 51 meV per atom above another structure of this formula, one built by analogy with a form of Ca₂Ir₂Si, in space group C2/c."]}, "run_times": {"this_property": ["Our DFT code, r²SCAN single point with Bader charges (5 atoms, 864 k-points): 49 s on 4 vCPUs (Intel Xeon)."]}}